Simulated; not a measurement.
{"material": "amorphous SiO₂/largely crystalline HfO₂ with an oxide layer of 50% Na and 50% Tc, at 10.9×10¹⁴ cations/cm²", "family": "thinner and thicker dipole layers between amorphous silica and largely crystalline hafnia", "design": {"dopant": "Na", "codopant": "Tc", "share": 50, "cations": 12}, "added_cations_1e14_per_cm2": {"Na": 5.44, "Tc": 5.44}, "method": "Learned potentials made this structure. NEP89 quenched the two films, and PET-MAD relaxed them, and then, with every mass set to 25 u, melted the middle of the stack at 5000 K, held it at 3200 K for 4.5 ps, cooled it to 1400 K in 9 ps and then to 100 K, and relaxed it. r²SCAN at 500 eV (PAW, Γ point, dipole correction) then relaxed it for up to 12 steps, towards 0.12 eV/Å. Atoms tagged 0 stayed where the potentials put them, and those tagged 2 moved as one body. The undoped stacks' and crystalline oxides' values were calculated beforehand in the DFT code, with the same PAW files. A threshold shift is the vacuum step of a blank, which is the same stack with a layer of HfO₂, less this stack's. In trials with Tc alone, at eight cations a cell, no chain of bonds joined the silica to the hafnia in 8 of 11 cells. The shift of such a cell is that of two separate faces with the oxide between them, and not of a bonded gate stack. The blank's layer has as many cations as this one. What HSE06 adds to the blank is taken from a blank with eight. No cell was tested for whether bonds still join the silica to the hafnia.", "check_against_measurements": "At this dose the method failed its check. With La, Al and Y, mean shifts from the blank were 0.37 V off, where predicting no shift gives 0.29, though the three came out in the measured order. From the stack with no layer, which wasn't the check's zero, they were 0.20 V off. The measured values were interpolated or scaled from other doses, and the other elements and quantities are unchecked at this one. No measured shift was compared for Na. No measured shift was compared for Tc.", "limits": "There is no silicon channel, gate metal or fixed charge, and the layer was put at the interface by hand. The potentials have no explicit long-range electrostatics. PET-MAD's energies favour large dipoles more than r²SCAN's do, so it probably exaggerates differences between layers. The slab's free faces can set its gap. The melt's height is fixed by an assumed volume for each oxide, which the added thickness mostly repeats.", "note": "This is one small glass. Its step scatters from glass to glass by 0.6 to 1.2 V, depending on the layer, so only the mean of many is a prediction. A state's shares are as the DFT code divides it among the atoms, and another division would give other shares.", "zero_of_the_shifts": "The blank only adds HfO₂ to HfO₂, which should shift nothing, yet its vacuum step lies 0.41 ± 0.05 V from that of the stack with no layer, for an unknown cause. So the zero of these shifts is unsure by about that much, and those from the blank were mostly more negative than the measured ones.", "left_out_of_the_mean_because": "the gap was under 0.2 eV", "r2SCAN": {"vacuum_step_hafnia_less_silica_eV": 1.336, "slab_gap_eV": 0.023, "highest_filled_state_shares": {"O": 0.95, "Si": 0.0, "Hf": 0.05, "Tc": 0.0, "Na": 0.0}, "lowest_empty_state_shares": {"O": 0.45, "Si": 0.02, "Hf": 0.0, "Tc": 0.53, "Na": 0.01}, "threshold_shift_V": -1.897, "largest_force_left_eV_per_angstrom": 0.111, "dopants": {"Na": {"effective_coordination_number": 4.75, "oxygen_bond_angstrom": 2.377, "share_of_its_oxygens_on_Si": 0.26, "share_of_its_oxygens_on_Hf": 0.42}, "Tc": {"effective_coordination_number": 3.89, "oxygen_bond_angstrom": 1.728, "share_of_its_oxygens_on_Si": 0.16, "share_of_its_oxygens_on_Hf": 0.24}}, "Si_O_Si_bridges": 43, "oxygens_on_one_Si": 10, "O_O_bonds": 0}, "structure_from_the_learned_potentials": {"cell_angstrom": [10.5, 10.5, 32.0], "elements": "O O Si Si Si O O O Si O O Si O O Si O Si O Si Si O O O O O Si O Si O O O O Si O Si Si O O Si O O O O Si O O O O O O Si O O Si O O O O O O Si O Si O Si Si O O O Si Si O O O O O O O Hf O O Hf O Hf O Hf Hf O Hf O Hf Hf O O Hf O O O Hf O O O O O O Hf O O Hf O O Hf O O Hf O Hf O Hf O Hf Hf Hf O Hf O Hf O O O Hf O O O O O O O O O Hf O O Hf Tc Na Na O O Na O Tc O O Na O O O Tc O Tc Na O O O O O O O O O O O Na O Tc Tc O O O", "tags": "111000111001100110111010000111100000001000100111101011110011111010111000221111211121221112211211222122211221112111112111122122111212121122111112111111111111111111111111111111111111", "positions_angstrom": [[5.519, 10.416, 10.988], [9.513, 9.772, 10.906], [1.496, 6.664, 11.123], [5.177, 0.056, 6.766], [10.236, 8.836, 7.151], [8.065, 0.122, 8.465], [0.549, 0.631, 12.106], [6.748, 7.657, 14.582], [7.612, 2.421, 10.945], [1.141, 4.42, 7.545], [4.697, 5.555, 5.585], [7.81, 7.678, 19.45], [9.152, 1.958, 10.632], [2.021, 5.082, 5.18], [1.091, 3.98, 5.979], [1.897, 10.218, 10.166], [6.303, 0.19, 12.398], [6.965, 6.523, 6.728], [8.758, 9.571, 9.49], [4.87, 5.271, 9.338], [1.235, 6.298, 9.526], [5.476, 10.496, 8.328], [7.423, 8.742, 9.92], [4.266, 1.364, 6.366], [8.49, 2.088, 6.736], [3.159, 6.142, 5.711], [2.283, 10.496, 5.395], [5.358, 0.881, 9.679], [0.676, 1.268, 18.939], [0.057, 3.236, 12.41], [5.55, 6.794, 9.494], [9.384, 10.019, 6.356], [2.674, 8.983, 5.909], [4.204, 9.258, 6.486], [2.622, 1.268, 6.379], [8.585, 3.684, 6.392], [8.774, 4.814, 7.572], [2.877, 6.382, 7.298], [2.314, 1.166, 9.528], [6.706, 0.15, 6.159], [2.934, 7.616, 5.027], [1.292, 8.655, 6.74], [2.4, 9.699, 14.034], [8.154, 0.487, 6.887], [1.854, 2.555, 5.8], [7.271, 6.608, 11.566], [3.317, 4.816, 9.162], [7.092, 1.619, 12.276], [5.096, 4.761, 10.883], [9.471, 7.399, 6.959], [7.472, 5.168, 12.307], [7.084, 4.106, 5.801], [8.809, 5.126, 13.24], [0.133, 2.059, 11.344], [6.524, 2.026, 9.79], [3.08, 6.496, 11.404], [10.009, 3.853, 5.546], [5.543, 4.683, 7.949], [10.229, 8.721, 14.881], [8.208, 6.562, 9.169], [7.034, 7.181, 10.076], [6.155, 4.965, 13.236], [0.643, 9.768, 11.125], [2.164, 1.002, 7.938], [10.406, 4.688, 13.154], [2.068, 5.464, 8.361], [1.278, 2.246, 10.186], [3.867, 1.529, 9.822], [7.666, 4.002, 11.192], [8.352, 6.4, 7.591], [6.032, 5.204, 6.475], [10.206, 9.215, 8.732], [9.437, 3.348, 25.329], [1.931, 10.208, 24.71], [10.183, 1.817, 23.424], [4.387, 0.344, 17.85], [8.312, 7.752, 16.62], [7.375, 7.684, 21.009], [3.373, 8.609, 25.158], [2.306, 10.362, 21.484], [4.855, 5.556, 23.862], [9.5, 0.263, 19.361], [10.015, 8.692, 26.973], [6.064, 3.744, 24.032], [1.962, 1.614, 26.635], [3.142, 1.572, 24.972], [1.466, 3.132, 19.442], [0.226, 8.679, 22.908], [8.937, 8.734, 21.858], [4.191, 3.39, 25.124], [8.748, 1.429, 25.124], [3.916, 1.808, 21.543], [4.581, 0.984, 23.238], [6.872, 4.764, 25.869], [6.005, 10.365, 24.127], [0.11, 3.333, 20.886], [9.828, 7.042, 25.087], [7.274, 7.755, 26.9], [5.999, 6.628, 25.948], [2.979, 1.731, 19.657], [9.942, 10.183, 24.833], [1.566, 3.564, 24.835], [2.042, 8.66, 26.788], [7.616, 9.332, 23.196], [4.456, 6.976, 21.349], [0.688, 6.935, 26.548], [1.785, 6.824, 24.85], [2.237, 1.865, 23.067], [0.834, 0.154, 22.914], [5.06, 3.471, 22.215], [1.954, 5.039, 26.858], [3.956, 5.171, 21.896], [0.505, 4.538, 14.611], [0.518, 1.04, 14.928], [5.801, 10.303, 19.068], [2.933, 8.229, 23.194], [8.781, 5.252, 25.089], [5.557, 5.101, 17.027], [0.868, 3.44, 22.782], [0.409, 7.587, 17.396], [0.888, 6.731, 22.957], [3.085, 5.185, 25.149], [0.573, 3.397, 26.529], [3.638, 6.708, 18.251], [8.444, 8.552, 25.495], [9.957, 1.432, 26.816], [2.987, 8.346, 21.154], [2.366, 5.14, 23.14], [7.704, 4.518, 23.387], [7.441, 10.345, 25.492], [0.273, 6.981, 19.592], [9.978, 5.222, 26.87], [6.679, 8.457, 18.626], [5.458, 8.4, 24.711], [7.526, 6.912, 24.556], [4.071, 9.272, 19.754], [4.003, 6.775, 26.21], [4.369, 0.033, 25.396], [9.759, 0.048, 21.366], [0.779, 5.13, 18.586], [2.654, 10.441, 18.849], [6.903, 1.904, 24.316], [7.679, 0.723, 19.033], [0.749, 10.282, 26.422], [4.398, 5.186, 18.281], [7.364, 5.717, 15.675], [3.626, 8.923, 12.23], [5.41, 0.884, 20.669], [5.158, 10.48, 13.545], [8.611, 4.915, 21.363], [5.112, 4.937, 19.828], [4.395, 5.495, 12.538], [9.873, 6.888, 21.438], [4.782, 9.082, 15.633], [6.156, 7.281, 22.798], [9.664, 10.123, 17.272], [3.17, 1.6, 15.206], [1.804, 6.606, 21.065], [2.044, 0.365, 15.248], [9.198, 8.723, 19.607], [0.629, 4.803, 16.615], [3.017, 7.741, 15.995], [1.091, 8.248, 11.492], [4.417, 6.952, 13.459], [3.197, 3.957, 18.15], [3.403, 4.365, 13.232], [10.29, 5.079, 23.383], [1.997, 10.017, 16.821], [7.301, 10.147, 15.676], [9.497, 5.293, 16.526], [8.702, 6.387, 19.058], [1.992, 5.77, 16.233], [0.62, 5.758, 12.136], [9.272, 0.048, 13.699], [2.658, 3.691, 21.088], [6.212, 9.263, 14.728], [9.779, 8.566, 16.522], [1.481, 8.677, 19.537], [7.32, 9.589, 12.969], [0.883, 3.146, 16.984]]}, "structure_after_r2SCAN": {"cell_angstrom": [10.5, 10.5, 32.0], "elements": "O O Si Si Si O O O Si O O Si O O Si O Si O Si Si O O O O O Si O Si O O O O Si O Si Si O O Si O O O O Si O O O O O O Si O O Si O O O O O O Si O Si O Si Si O O O Si Si O O O O O O O Hf O O Hf O Hf O Hf Hf O Hf O Hf Hf O O Hf O O O Hf O O O O O O Hf O O Hf O O Hf O O Hf O Hf O Hf O Hf Hf Hf O Hf O Hf O O O Hf O O O O O O O O O Hf O O Hf Tc Na Na O O Na O Tc O O Na O O O Tc O Tc Na O O O O O O O O O O O Na O Tc Tc O O O", "tags": "111000111001100110111010000111100000001000100111101011110011111010111000221111211121221112211211222122211221112111112111122122111212121122111112111111111111111111111111111111111111", "positions_angstrom": [[5.568, 10.414, 10.986], [9.52, 9.745, 10.904], [1.514, 6.678, 11.108], [5.177, 0.056, 6.766], [10.236, 8.836, 7.151], [8.065, 0.122, 8.465], [0.526, 0.65, 12.101], [6.957, 7.631, 14.49], [7.6, 2.434, 10.942], [1.141, 4.42, 7.545], [4.697, 5.555, 5.585], [8.128, 7.852, 19.366], [9.131, 1.945, 10.624], [2.021, 5.082, 5.18], [1.091, 3.98, 5.979], [1.877, 10.224, 10.168], [6.356, 0.183, 12.403], [6.965, 6.523, 6.728], [8.764, 9.569, 9.496], [4.866, 5.253, 9.342], [1.263, 6.337, 9.497], [5.476, 10.496, 8.328], [7.422, 8.735, 9.899], [4.266, 1.364, 6.366], [8.49, 2.088, 6.736], [3.159, 6.142, 5.711], [2.283, 10.496, 5.395], [5.364, 0.878, 9.689], [0.981, 1.448, 18.846], [0.043, 3.253, 12.38], [5.549, 6.774, 9.505], [9.384, 10.019, 6.356], [2.674, 8.983, 5.909], [4.204, 9.258, 6.486], [2.622, 1.268, 6.379], [8.585, 3.684, 6.392], [8.774, 4.814, 7.572], [2.877, 6.382, 7.298], [2.306, 1.164, 9.536], [6.706, 0.15, 6.159], [2.934, 7.616, 5.027], [1.292, 8.655, 6.74], [2.463, 9.977, 13.95], [8.154, 0.487, 6.887], [1.854, 2.555, 5.8], [7.283, 6.607, 11.556], [3.314, 4.797, 9.14], [7.056, 1.662, 12.277], [5.069, 4.697, 10.867], [9.471, 7.399, 6.959], [7.533, 5.173, 12.299], [7.084, 4.106, 5.801], [8.848, 5.13, 13.235], [0.115, 2.068, 11.334], [6.517, 2.041, 9.775], [3.092, 6.478, 11.404], [10.009, 3.853, 5.546], [5.543, 4.683, 7.949], [10.422, 8.868, 14.767], [8.208, 6.553, 9.163], [7.039, 7.177, 10.073], [6.184, 4.944, 13.185], [0.642, 9.773, 11.157], [2.164, 1.002, 7.938], [10.467, 4.713, 13.139], [2.068, 5.464, 8.361], [1.261, 2.246, 10.166], [3.864, 1.508, 9.828], [7.682, 4.02, 11.162], [8.352, 6.4, 7.591], [6.032, 5.204, 6.475], [10.206, 9.215, 8.732], [9.777, 3.513, 25.256], [2.271, 10.373, 24.637], [10.529, 1.978, 23.348], [4.658, 0.523, 17.779], [8.568, 7.811, 16.507], [7.688, 7.877, 20.92], [3.714, 8.774, 25.085], [2.546, 10.449, 21.349], [5.2, 5.733, 23.804], [9.81, 0.423, 19.283], [10.356, 8.857, 26.9], [6.406, 3.909, 24.013], [2.302, 1.778, 26.562], [3.483, 1.737, 24.899], [1.803, 3.291, 19.429], [0.538, 8.835, 22.843], [9.252, 8.904, 21.791], [4.531, 3.555, 25.051], [9.089, 1.594, 25.051], [4.318, 2.03, 21.486], [4.92, 1.118, 23.138], [7.213, 4.929, 25.796], [6.344, 10.525, 24.07], [0.453, 3.522, 20.842], [10.168, 7.207, 25.014], [7.615, 7.92, 26.827], [6.339, 6.793, 25.875], [3.277, 1.888, 19.663], [10.282, 10.348, 24.76], [1.907, 3.729, 24.762], [2.383, 8.825, 26.715], [7.936, 9.496, 23.122], [4.792, 7.122, 21.251], [1.028, 7.1, 26.475], [2.125, 6.989, 24.777], [2.585, 2.018, 22.957], [1.166, 0.301, 22.838], [5.429, 3.643, 22.174], [2.294, 5.204, 26.785], [4.313, 5.331, 21.851], [0.657, 4.639, 14.533], [0.606, 1.267, 14.938], [6.107, 10.478, 18.968], [3.285, 8.406, 23.097], [9.122, 5.417, 25.016], [5.912, 5.074, 16.986], [1.201, 3.593, 22.748], [0.684, 7.72, 17.269], [1.198, 6.887, 22.899], [3.426, 5.35, 25.076], [0.914, 3.562, 26.456], [4.027, 6.749, 18.214], [8.784, 8.716, 25.422], [10.298, 1.596, 26.743], [3.309, 8.483, 21.06], [2.699, 5.315, 23.059], [8.028, 4.699, 23.304], [7.782, 10.51, 25.419], [0.571, 7.164, 19.535], [10.318, 5.387, 26.796], [7.02, 8.634, 18.52], [5.799, 8.565, 24.638], [7.858, 7.074, 24.481], [4.412, 9.443, 19.688], [4.344, 6.94, 26.137], [4.71, 0.198, 25.323], [10.059, 0.211, 21.284], [1.122, 5.283, 18.523], [2.956, 10.628, 18.823], [7.24, 2.073, 24.242], [8.007, 0.887, 18.936], [1.09, 10.446, 26.349], [4.754, 5.211, 18.23], [7.687, 5.759, 15.744], [3.621, 8.958, 12.31], [5.762, 1.092, 20.547], [5.231, 10.383, 13.545], [8.945, 5.038, 21.262], [5.45, 4.979, 19.785], [4.473, 5.541, 12.513], [10.171, 7.043, 21.371], [4.928, 8.925, 15.628], [6.482, 7.467, 22.723], [9.86, 10.211, 17.173], [3.284, 1.862, 15.103], [2.091, 6.791, 20.981], [2.162, 0.625, 15.187], [9.539, 8.876, 19.526], [0.919, 4.942, 16.631], [3.025, 8.003, 16.601], [1.131, 8.258, 11.499], [4.64, 7.069, 13.265], [3.504, 4.033, 18.062], [3.471, 4.537, 13.358], [10.614, 5.235, 23.321], [2.224, 10.281, 16.754], [7.38, 10.128, 15.642], [9.782, 5.386, 16.512], [9.019, 6.558, 18.969], [2.228, 5.897, 16.074], [0.593, 5.754, 12.035], [9.29, 0.25, 13.888], [3.037, 3.899, 20.995], [6.327, 9.191, 14.704], [10.006, 8.665, 16.411], [1.827, 8.797, 19.351], [7.447, 9.651, 12.948], [1.186, 3.274, 16.839]]}, "run_times": ["melt and quench of 2 cells with the learned potential PET-MAD, 64 runs (180 atoms): 3,535 to 6,091 s each on 4 vCPUs (AMD EPYC).", "r²SCAN relaxation, 128 runs (180 atoms): 208 to 1,401 s each on 16 vCPUs (AMD EPYC, Intel Xeon).", "HSE06 single point (180 atoms): 2,008 s on 16 vCPUs (AMD EPYC)."]}